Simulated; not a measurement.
{"property": "formation energy and charge levels of a defect in a 2D semiconductor or insulator", "host": "monolayer GaSe (GaSe type)", "formula": "GaSe", "defect": "an adatom of Al", "symbol": "Al_ad", "series": ["Adatoms on monolayer GaSe, with what is put in changing", "Monolayers with Al as an adatom, with the host changing"], "method": "Plane-wave PAW DFT in our DFT code, on a free-standing monolayer that repeats only in its plane, with no symmetry and no vibrations. r²SCAN+rVV10 made 95 rough relaxations in a cell of 48 sites at one k-point, from different sites, remade bonds, random moves and net spins, and from the lowest neutral shapes among 120 relaxations in the learned potential PET-MAD and in another. r²SCAN+rVV10 relaxed the lowest few at each charge in the main cell of 144 sites at Γ, and HSE06, which has no dispersion here, relaxed the lowest few of those, and each charge's shape at the next. r²SCAN+rVV10 also tried HSE06's lowest. rev-vdW-DF2 relaxed only r²SCAN+rVV10's lowest, or failing that HSE06's. Each of these three functionals has its own lattice, which is held. Forces were brought under 0.025 eV/Å. The charges from −2 to +2 were tried. The screened hybrid is a single point on HSE06's structure. It is r²SCAN with a share of exact exchange that follows the sheet's calculated screening, from 13% at short range to 100% at long range. Spin–orbit coupling is only in the values that name it, which are single points with any moment along the normal. Each listed charge's lowest state in the main cell was tested by our DFT code's search for lower electronic states. A charged cell is corrected to a lone defect by our own form of the dielectric-slab correction (after Komsa and others, Phys. Rev. X 4, 031044), with r²SCAN+rVV10's static polarisabilities and the far atoms' potentials.", "lab_check_and_known_error": "This kind missed its lab check for levels, sites and ionisation energies, and passed it for the type of doping. The levels were measured by tunnelling in Mo and W dichalcogenides on substrates, while these sheets are free, and are themselves uncertain by 0.1 to 0.35 eV. With spin–orbit shifts added, HSE06's one-electron levels missed 21 measured depths by 0.30 eV on average (14% of the gap, against a mark of 10%), mostly by being shallower, and ordered 87% of clearly different pairs rightly. Its charge transition levels missed 12 by 0.29 eV (15%), the screened hybrid's by 0.27 (14%), and both ordered only 55% rightly. HSE06 had the measured type of doping in 24 of 26 cases, and the site, shape or spin in 10 of 14, some of them measured on thicker crystals, and two hosts' ionisation energies missed by 3% on average. Before doubtful measurements were set aside those were 25 of 29, 10 of 15 and, for three hosts, 6%. No formation energy was checked against a measurement. In r²SCAN+rVV10, and mostly in Mo and W dichalcogenides, a cell about twice as large moved formation energies and levels by 0.02 eV on average (under 1% of the mean energy or gap), though a shallow carrier's can move by 0.2. In that functional VASP repeated 49 formation energies to 0.02 eV on average (0.7% of their mean size), and 99 levels to under 0.01 eV (0.3% of the gap). In 59 cases from across this kind, a search with three times the starts found an HSE06 state that was over 0.1 eV lower (4% of a typical gap) at 10 of 195 charges, by up to 0.85 eV, though at none in a Mo or W dichalcogenide.", "definitions": "A defect counts as named while its guests stay near their sites and no other atom leaves its own by most of a bond. Other defects of the same atoms, such as swaps, weren't searched in full. Charge transition levels are thermodynamic, between the lowest shapes and spins found at each charge, and include the weakly screened energy of charging a sheet in vacuum. Of the band gaps, only the screened hybrid's and G₀W₀'s have that energy too, so a level just beyond another method's edge (a negative depth) can be inside a free sheet's gap. The screened hybrid's depths can be a few tenths of an eV too large, as its gap is mostly wider than G₀W₀'s and lacks spin–orbit coupling. A substrate or a dielectric would narrow the gap, and make donors and acceptors shallower. A carrier spreads over the cell if its mean weight on the outer half of the atoms is over 60% of that on all. A charge that is only such a carrier isn't counted, and a method that doesn't hold a charge has no value for its levels. A defect that is positive at mid-gap acts as a donor, and one that is negative as an acceptor, while a neutral one may still be a deep trap. There two charges are given where a level lies within 0.1 eV, and a neutral defect's spread carrier counts as given up. The screening length is 2π times the in-plane polarisability. One-electron levels are Kohn–Sham eigenvalues above that method's valence band, aligned by the far atoms with no charge correction. They're among the ten bands on either side of the last filled one, less those that spread over the cell. Without spin or spin–orbit coupling each holds two electrons. HSE06's solid reservoirs have r²SCAN+rVV10's cells, which are scaled to its own minimum unless they hold layers, chains or molecules. In a limit that is rich in one of the host's elements, the monolayer sets the other's, and no further compound is considered. A method in which the monolayer is unstable against its elements has no such limits. Heights count from the bent sheet, and nearest atoms are in Å from the defect's middle, with z along the normal. Moments are Hirshfeld's. A small v is a vacancy.", "notes": ["In r²SCAN+rVV10 the level to the charge -2 lies well inside the conduction band, and isn't listed."], "host_values": {"lattice_constants_Å": {"HSE06": [3.776], "r²SCAN+rVV10": [3.751], "rev-vdW-DF2": [3.793]}, "bonds_in_HSE06_Å": {"Ga–Ga": [2.46], "Ga–Se": [2.47]}, "band_gap_eV": {"HSE06": 2.85, "screened hybrid": 3.74, "r²SCAN+rVV10": 2.59, "rev-vdW-DF2": 1.86, "r²SCAN+rVV10 with spin–orbit coupling": 2.57, "G₀W₀ from r²SCAN, on HSE06's structure": 3.68}, "valence_band_from_the_vacuum_eV": {"HSE06": -6.31, "screened hybrid": -6.79, "r²SCAN+rVV10": -6.08, "rev-vdW-DF2": -6.02, "r²SCAN+rVV10 with spin–orbit coupling": -6.06}, "static_screening_length_in_r²SCAN+rVV10_Å": 37.5, "carriers_trapped_by_the_perfect_sheet": {"about": "In the same cells and methods, the sheet with no defect was searched for a pair of holes or of electrons that traps itself, from joined atoms and broken bonds, and in HSE06 for a single carrier, from a few distortions. A positive depth means that they are lower trapped than in the band, and a negative one that the state is metastable. No barrier to trapping was calculated, and none of this was checked against a measurement.", "states": [{"carriers": "two electrons", "structure_in_HSE06": "One Ga lies 0.44 Å inwards and 0.91 Å sideways from a site of Ga, with 2 Ga at 2.42 and 2.65 Å and 2 Se at 2.49 Å. From it, that site's other neighbours are 1 Se at 3.48 Å. One Ga lies 0.45 Å inwards and 0.92 Å sideways from a site of Ga, with 2 Ga at 2.42 and 2.65 Å and 2 Se at 2.48 and 2.50 Å. From it, that site's other neighbours are 1 Se at 3.50 Å. Those two sites are 4.51 Å apart.", "transition": "(0/-2)", "below_the_conduction_band_eV": {"HSE06": -0.55, "screened hybrid": -0.11, "r²SCAN+rVV10": -0.57}}, {"carriers": "a hole", "structure_in_HSE06": "No bond is made or broken. The largest moment is 0.08 μB, on Se.", "transition": "(+1/0)", "above_the_valence_band_eV": {"HSE06": -0.27, "screened hybrid": 0.17}}, {"carriers": "two holes", "structure_in_HSE06": "Of the host's atoms, these have drawn apart: Ga–Ga from 2.46 to 4.26 Å.", "transition": "(+2/0)", "above_the_valence_band_eV": {"HSE06": -0.57, "screened hybrid": -0.21, "r²SCAN+rVV10": -0.91}}]}, "formation_energy_eV_per_formula_unit": {"HSE06": -1.42, "r²SCAN+rVV10": -1.26, "rev-vdW-DF2": -1.06}}, "formation_energy_when_neutral_eV": {"caution": "Some of these results are doubtful; see the notes after them.", "from fcc Al": {"HSE06": 2.77, "r²SCAN+rVV10": 2.91, "rev-vdW-DF2": 2.21}, "notes_on_the_results": {"caution": ["In rev-vdW-DF2 a carrier spreads over the cell, unlike in HSE06."]}}, "energy_released_as_the_free_neutral_atom_joins_the_sheet_eV": {"HSE06": 0.66, "r²SCAN+rVV10": 0.83, "rev-vdW-DF2": 1.14}, "charge_with_the_Fermi_level_at_mid_gap": {"HSE06": "+1", "screened hybrid": "+1", "r²SCAN+rVV10": "+1", "rev-vdW-DF2": "+1"}, "charges_stable_within_the_gap": {"HSE06": [1, -1], "screened hybrid": [1, -1]}, "charge_transition_levels": [{"transition": "(+2/+1)", "from_the_vacuum_eV": {"HSE06": -6.94, "screened hybrid": -6.89, "r²SCAN+rVV10": -6.81, "rev-vdW-DF2": -6.99, "r²SCAN+rVV10 with spin–orbit coupling": -6.81}, "above_the_valence_band_eV": {"HSE06": -0.63, "screened hybrid": -0.1, "r²SCAN+rVV10": -0.73, "rev-vdW-DF2": -0.97, "r²SCAN+rVV10 with spin–orbit coupling": -0.75}, "below_the_conduction_band_eV": {"HSE06": 3.48, "screened hybrid": 3.84, "r²SCAN+rVV10": 3.32, "rev-vdW-DF2": 2.84, "r²SCAN+rVV10 with spin–orbit coupling": 3.32}, "notes_on_the_results": {"caution": ["In HSE06 and the screened hybrid the perfect sheet's own level for trapped holes is deeper than this one or within 0.2 eV of it, so in this step the defect holds them little better, if at all."]}}, {"transition": "(+1/0)", "caution": "Some of these results are doubtful; see the notes after them.", "from_the_vacuum_eV": {"HSE06": -4.12, "screened hybrid": -4.17, "r²SCAN+rVV10": -4.2, "rev-vdW-DF2": -4.5, "r²SCAN+rVV10 with spin–orbit coupling": -4.2}, "above_the_valence_band_eV": {"HSE06": 2.19, "screened hybrid": 2.62, "r²SCAN+rVV10": 1.88, "rev-vdW-DF2": 1.52, "r²SCAN+rVV10 with spin–orbit coupling": 1.86}, "below_the_conduction_band_eV": {"HSE06": 0.65, "screened hybrid": 1.11, "r²SCAN+rVV10": 0.71, "rev-vdW-DF2": 0.34, "r²SCAN+rVV10 with spin–orbit coupling": 0.71}, "notes_on_the_results": {"caution": ["In rev-vdW-DF2 a carrier spreads over the cell, unlike in HSE06. In HSE06 the charge 0 is never the lowest (negative U)."]}}, {"transition": "(0/-1)", "caution": "Some of these results are doubtful; see the notes after them.", "from_the_vacuum_eV": {"HSE06": -4.12, "screened hybrid": -4.18, "r²SCAN+rVV10": -4.1, "rev-vdW-DF2": -4.14, "r²SCAN+rVV10 with spin–orbit coupling": -4.1}, "above_the_valence_band_eV": {"HSE06": 2.19, "screened hybrid": 2.62, "r²SCAN+rVV10": 1.98, "rev-vdW-DF2": 1.88, "r²SCAN+rVV10 with spin–orbit coupling": 1.96}, "below_the_conduction_band_eV": {"HSE06": 0.66, "screened hybrid": 1.12, "r²SCAN+rVV10": 0.61, "rev-vdW-DF2": -0.01, "r²SCAN+rVV10 with spin–orbit coupling": 0.61}, "notes_on_the_results": {"caution": ["In rev-vdW-DF2 a carrier spreads over the cell, unlike in HSE06. In HSE06 the charge 0 is never the lowest (negative U)."]}}, {"transition": "(+1/-1)", "from_the_vacuum_eV": {"HSE06": -4.12, "screened hybrid": -4.17, "r²SCAN+rVV10": -4.15, "rev-vdW-DF2": -4.32, "r²SCAN+rVV10 with spin–orbit coupling": -4.15}, "above_the_valence_band_eV": {"HSE06": 2.19, "screened hybrid": 2.62, "r²SCAN+rVV10": 1.93, "rev-vdW-DF2": 1.7, "r²SCAN+rVV10 with spin–orbit coupling": 1.91}, "below_the_conduction_band_eV": {"HSE06": 0.65, "screened hybrid": 1.12, "r²SCAN+rVV10": 0.66, "rev-vdW-DF2": 0.16, "r²SCAN+rVV10 with spin–orbit coupling": 0.66}}], "agreement_of_the_methods": "HSE06, r²SCAN+rVV10 and rev-vdW-DF2 agree on the sign of the formation energy from the elements, and span 0.70 eV, or 24% of the largest. HSE06, screened hybrid, r²SCAN+rVV10 and rev-vdW-DF2 agree on its charge at mid-gap. From the vacuum, the 4 functionals' (+2/+1) levels span 0.18 eV, or 6% of HSE06's gap. From the vacuum, the 4 functionals' (+1/0) levels span 0.38 eV, or 13% of HSE06's gap. From the vacuum, the 4 functionals' (0/-1) levels span 0.08 eV, or 3% of HSE06's gap. From the vacuum, the 4 functionals' (+1/-1) levels span 0.20 eV, or 7% of HSE06's gap.", "states": [{"charge": 2, "method": "HSE06", "net_spin_μB": 1, "structure": "One Al lies 1.30 Å beyond the sheet's outer plane of atoms, in a hollow, with 3 Se at 2.52 Å.", "largest_moments_μB": ["Al 0.55", "Se 0.09", "Se 0.09", "Se 0.09"], "Bader_charges_e": ["Al +1.48"], "one_electron_levels_in_the_gap_eV": {"HSE06": ["2.38: up, empty, 46% on Ga, 33% on Se, 21% on Al", "2.57 (×2): up, empty, 55% on Ga, 33% on Se, 12% on Al", "1.16: down, empty, 38% on Al, 36% on Se, 26% on Ga", "2.64 (×2): down, empty, 57% on Ga, 35% on Se, 8% on Al", "2.68: down, empty, 43% on Ga, 41% on Se, 16% on Al"], "r²SCAN+rVV10 with spin–orbit coupling": ["0.90: empty", "1.97: empty", "2.16 (×2): empty", "2.23 (×2): empty", "2.33: empty"]}, "charge_correction_eV": 3.01, "nearest_atoms": ["Al 0.00 0.00 3.59", "Se 1.85 1.07 2.26", "Se 0.00 -2.14 2.26", "Se -1.85 1.07 2.25", "Ga 0.00 2.30 1.07", "Ga 1.99 -1.15 1.07", "Ga -1.99 -1.15 1.07"], "next_states_found": [{"higher_by_eV": {"HSE06": 0.08}, "net_spin_μB": 1, "structure": "One Al lies 1.43 Å beyond the sheet's outer plane of atoms, in line with a site of Ga along the normal, with 3 Se at 2.56 Å and 1 Ga at 2.89 Å. The sheet bends by 0.1 Å across the cell."}]}, {"charge": 1, "method": "HSE06", "net_spin_μB": 0, "structure": "One Al lies 1.98 Å beyond the sheet's outer plane of atoms, in line with a site of Ga along the normal, with 3 Se at 2.94 Å.", "Bader_charges_e": ["Al +0.79"], "one_electron_levels_in_the_gap_eV": {"HSE06": ["2.76 (×2): empty, 48% on Ga, 36% on Se, 16% on Al"], "r²SCAN+rVV10 with spin–orbit coupling": ["2.34 (×4): empty", "2.46 (×2): empty"]}, "charge_correction_eV": 0.8, "nearest_atoms": ["Al 0.00 0.00 4.30", "Se 1.84 -1.06 2.28", "Se -0.01 2.15 2.29", "Se -1.87 -1.06 2.29", "Ga -0.01 0.01 1.02"], "next_states_found": [{"higher_by_eV": {"HSE06": 0.04}, "net_spin_μB": 0, "structure": "One Al lies 1.94 Å beyond the sheet's outer plane of atoms, in a hollow, with 3 Se at 2.92 (×2) and 2.93 Å."}]}, {"charge": 0, "method": "HSE06", "net_spin_μB": 1, "structure": "One Al lies 1.99 Å beyond the sheet's outer plane of atoms, in a hollow, with 3 Se at 2.83 and 2.91 (×2) Å.", "largest_moments_μB": ["Ga 0.22", "Al 0.18", "Ga 0.11", "Se 0.08", "Se 0.05", "Se 0.05"], "Bader_charges_e": ["Al +0.69"], "one_electron_levels_in_the_gap_eV": {"HSE06": ["0.13: up, filled, 53% on Se, 28% on Ga, 19% on Al", "2.07: up, filled, 48% on Ga, 34% on Se, 18% on Al", "0.21: down, filled, 50% on Se, 26% on Ga, 23% on Al", "2.74: down, empty, 48% on Ga, 38% on Se, 13% on Al"], "r²SCAN+rVV10 with spin–orbit coupling": ["0.14: filled", "0.21: filled", "2.00: filled", "2.43: empty", "2.50 (×4): empty"]}, "nearest_atoms": ["Al 0.00 0.00 4.39", "Se 1.94 1.12 2.66", "Se -1.68 1.22 2.35", "Se 0.22 -2.07 2.35", "Ga -1.70 -0.98 1.21"]}, {"charge": -1, "method": "HSE06", "net_spin_μB": 0, "structure": "One Ga lies 1.10 Å sideways from a site of Ga, with 2 Se at 2.47 and 2.53 Å and 2 Ga at 2.48 and 2.53 Å. From it, that site's other neighbours are 1 Se at 3.33 Å. One Al lies 1.98 Å beyond the sheet's outer plane of atoms, bridging two atoms, with 2 Se at 2.64 and 2.70 Å. Of the host's atoms, these have drawn apart: Ga–Se from 2.47 to 3.50 Å.", "Bader_charges_e": ["Ga +0.56", "Al +0.78"], "one_electron_levels_in_the_gap_eV": {"HSE06": ["0.01: filled, 65% on Se, 34% on Ga", "0.11: filled, 64% on Se, 35% on Ga", "0.66: filled, 46% on Se, 35% on Al, 20% on Ga", "1.08: filled, 53% on Ga, 35% on Se, 12% on Al"], "r²SCAN+rVV10 with spin–orbit coupling": ["0.02 (×2): filled", "0.10 (×2): filled", "0.71 (×2): filled", "1.04 (×2): filled"]}, "charge_correction_eV": 0.74, "nearest_atoms": ["Ga -0.92 1.17 1.30", "Al 0.92 -1.17 4.44", "Ga 0.02 1.02 -0.99", "Se 2.04 -0.02 2.26", "Se -1.27 -0.41 3.17", "Se -0.01 3.25 2.42", "Ga -3.43 1.34 1.05", "Se 0.28 -3.42 2.39", "Ga -1.63 -2.13 1.48", "Ga -1.80 4.44 1.26", "Ga 2.15 -2.22 1.27", "Ga 1.96 4.25 1.30", "Se -3.72 3.42 2.38"], "next_states_found": [{"higher_by_eV": {"HSE06": 0.2}, "net_spin_μB": 0, "structure": "One Ga lies 0.59 Å inwards and 1.29 Å sideways from a site of Ga, with 3 Ga at 2.44 and 2.87 (×2) Å and 2 Se at 2.66 Å. From it, that site's other neighbours are 1 Se at 4.10 Å. One Al lies 1.59 Å beyond the sheet's outer plane of atoms, in line with a site of Ga along the normal, with 3 Se at 2.66 and 2.79 (×2) Å."}]}], "lowest_neutral_shapes_of_the_search": [{"method": "r²SCAN+rVV10, roughly, in the small cell", "above_the_lowest_eV": 0.0, "net_spin_μB": 1, "structure": "One Al lies 1.96 Å beyond the sheet's outer plane of atoms, in a hollow, with 3 Se at 2.87 (×2) and 2.90 Å."}, {"method": "r²SCAN+rVV10, roughly, in the small cell", "above_the_lowest_eV": 0.04, "net_spin_μB": 1, "structure": "One Al lies 2.09 Å beyond the sheet's outer plane of atoms, bridging two atoms, with 2 Se at 2.83 Å."}, {"method": "r²SCAN+rVV10, roughly, in the small cell", "above_the_lowest_eV": 0.12, "net_spin_μB": 1, "structure": "One Al lies 2.08 Å beyond the sheet's outer plane of atoms, bridging two atoms, with 2 Se at 2.76 and 2.82 Å."}, {"method": "r²SCAN+rVV10, roughly, in the small cell", "above_the_lowest_eV": 0.16, "net_spin_μB": 1, "structure": "One Al lies 1.75 Å beyond the sheet's outer plane of atoms, leaning from its nearest atom, with 1 Se at 2.64 Å. Of the host's atoms, these have drawn apart: Ga–Se from 2.46 to 3.23 Å."}], "run_times": ["r²SCAN+rVV10 single point in our DFT code (48 atoms): 17 s on 4 vCPUs (AMD EPYC).", "r²SCAN+rVV10 rough relaxations of the search, up to eight in turn, in our DFT code, 17 runs (49 atoms): 70 to 10,465 s each on 4 vCPUs (AMD EPYC, Intel Xeon).", "relaxations with a learned potential, and not DFT (49 atoms): 3 s on one shared H100.", "relaxations with the learned potential PET-MAD, and not DFT (49 atoms): 113 s on 16 vCPUs (AMD EPYC).", "r²SCAN+rVV10 single point in our DFT code, 6 runs (144 to 145 atoms): 64 to 248 s each on 16 vCPUs (AMD EPYC, Intel Xeon).", "r²SCAN+rVV10 relaxation in our DFT code, 13 runs (145 atoms): 77 to 2,559 s each on 16 vCPUs (AMD EPYC, Intel Xeon).", "HSE06 single point in our DFT code (144 atoms): 14 s on one H200.", "HSE06 relaxation in our DFT code, 2 runs (145 atoms): 24 to 29 s each on one H100.", "HSE06 relaxation in our DFT code, 10 runs (145 atoms): 12 to 44 s each on one H200.", "HSE06 relaxation in our DFT code, 2 runs (145 atoms): 246 to 1,032 s each on 16 vCPUs (AMD EPYC).", "HSE06 search for a lower electronic state in our DFT code, 2 runs (145 atoms): 1,297 to 1,716 s each on 32 vCPUs (AMD EPYC 9755, Intel Xeon).", "r²SCAN+rVV10 search for a lower electronic state in our DFT code, 7 runs (145 atoms): 263 to 986 s each on 16 vCPUs (AMD EPYC, Intel Xeon, Intel Xeon Platinum 8259CL).", "screened hybrid single point in our DFT code (144 atoms): 48 s on one H200.", "screened hybrid single point with a search for a lower electronic state in our DFT code (145 atoms): 139 s on one H100.", "rev-vdW-DF2 single point in our DFT code (144 atoms): 47 s on 16 vCPUs (AMD EPYC).", "rev-vdW-DF2 relaxation with a search for a lower electronic state in our DFT code, 4 runs (145 atoms): 94 to 340 s each on 16 vCPUs (AMD EPYC, Intel Xeon).", "r²SCAN+rVV10 spin–orbit single point in our DFT code (144 atoms): 16 s on one H200.", "r²SCAN+rVV10 spin–orbit single point with a search for a lower electronic state in our DFT code (145 atoms): 46 s on one H100.", "HSE06 search for a lower electronic state in our DFT code, 3 runs (145 atoms): 39 to 48 s each on one H200.", "HSE06 search for a lower electronic state in our DFT code, in which at least one calculation stopped for want of memory (145 atoms): 1,397 s on 16 vCPUs (Intel Xeon).", "HSE06 search for a lower electronic state in our DFT code (145 atoms): 922 s on 60 vCPUs (AMD EPYC).", "screened hybrid single point with a search for a lower electronic state in our DFT code, 3 runs (145 atoms): 59 to 146 s each on one H200.", "r²SCAN+rVV10 spin–orbit single point with a search for a lower electronic state in our DFT code, 3 runs (145 atoms): 14 to 47 s each on one H200."]}